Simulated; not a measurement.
{"formula": "LaAu2GeSi", "space_group": "I4mm", "property": "electric field gradients and quadrupole couplings", "method": {"name": "r²SCAN", "program": "dft", "known_error": "These runs use's own PAW data, which differ from the ground state's."}, "notes": ["The gradients are for atoms at rest. Vzz is the tensor's principal value of largest size. A coupling is the size of eQVzz/h, for the isotope's tabulated quadrupole moment Q (Stone, IAEA, INDC(NDS)-0833, 2021).", "Spin–orbit coupling is left out, which can move the gradients at and beside Au. In our tests it moved some heavy elements' by next to nothing, and Bi's in Bi₂Se₃ by over half."], "caution": "Some of these results are doubtful; see the notes after them.", "values": {"sites": {"La": {"Vzz_1e21_V_per_m2": -0.07, "asymmetry": 0.0, "isotope": "139La", "quadrupole_coupling_size_MHz": 0.342, "highest_NQR_line_MHz": 0.073}, "Au": {"Vzz_1e21_V_per_m2": -9.97, "asymmetry": 0.68, "Vzz_axis": "along c", "isotope": "197Au", "quadrupole_coupling_size_MHz": 132, "highest_NQR_line_MHz": 70.7}, "Ge": {"Vzz_1e21_V_per_m2": 3.22, "asymmetry": 0.0, "isotope": "73Ge", "quadrupole_coupling_size_MHz": 15.3, "highest_NQR_line_MHz": 2.54}, "Si": {"Vzz_1e21_V_per_m2": 1.4, "asymmetry": 0.0}}}, "structure": {"cell": {"a": 4.418, "c": 10.38}, "sites": [["La", "2a", 0, 0, 0], ["Au", "4b", 0, 0.5, 0.2439], ["Ge", "2a", 0, 0, 0.392], ["Si", "2a", 0, 0, 0.6247]], "relaxed_in": "r²SCAN", "starting_structure": "a guess, made by putting other elements into another crystal's structure, and relaxing or resizing it with learned potentials"}, "ground_state": {"method": "r²SCAN", "program": "dft", "energy_above_hull_meV_per_atom": 0, "magnetic_order": "none"}, "notes_on_the_results": {"notes": ["By Löwdin's projections in the DFT code, Au's d orbitals hold 9.60 electrons, and dxy + dx²−y² − (dxz + dyz)/2 − dz² is +0.03, with z along the axis of Vzz. These counts move charge from anions to cations, so they compare only between sites with like neighbours, and to about 0.03 electron. A positive imbalance makes Vzz more positive, but uneven p orbitals, which aren't counted, often outweigh it.", "The gradient at Au is less sure than the known error says. Those of linear gold(I) were 11 to 38% too small, and those of square-planar gold(III) up to 1.9 mm/s off, most of all where the measured one is near zero.", "At La, Ge and Si, a coarser mesh of k-points may change the gradient by up to a quarter, or by 0.04 × 10²¹ V/m² where it is small."]}, "run_times": {"this_property": ["r²SCAN single point with electric field gradients (5 atoms, 4,000 k-points): 57 s on 4 vCPUs (Intel Xeon).", "r²SCAN single point with electric field gradients on a coarser k-mesh as a check (5 atoms, 1,944 k-points): 35 s on 4 vCPUs (Intel Xeon).", "r²SCAN single point (5 atoms, 864 k-points): 20 s on 4 vCPUs (AMD EPYC).", "Together these used 7.5 vCPU-minutes."]}}